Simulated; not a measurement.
{"what": "The least recoil energy that knocks Cl off a surface, as in sputtering and in the ion step of plasma atomic layer etching", "surface": "bare Si(100), with buckled dimers (p(2×2)), then modified (added Cl: 12 in the cell, or 10.2 per nm²)", "kick": "It's given to the Cl atom, along the outward normal.", "series": "Other records change the material, its ending, the modifier, its coverage, the kicked atoms or the angle.", "method": "Born–Oppenheimer molecular dynamics in plane-wave PAW DFT, with r²SCAN in VASP, a cutoff of 400 eV and no dipole correction. It has a shifted 2×2 mesh, Gaussian smearing of 0.08 eV, whose free energy it follows, and the PAW files Cl, H and Si.", "search": "The kicked atoms are given one common velocity, and the rest start still, at 0 K. Velocity Verlet moves them on VASP's forces, with no thermostat and a time step that keeps each move under about 0.1 Å. As bonds stretch, the electrons are solved again from spin-polarised starts, and a lower state is taken. A trial near the threshold then goes back to about where that state became the lower. The energy that it still gains is added to the outward motion of the kicked atoms and their ligands. A trial ends once the leading atom has turned back, or has come clear, with whatever it carries, by 2.5 Å more than the covalent radii's sum and at least 4 Å, or by 0.8 Å less once it's over the whole slab and pulled by under 0.2 eV/Å. One that does neither in 1.6 ps or 700 steps, or that nears the slab's next image, counts as not leaving. One that is clear counts as leaving if it has energy to spare. That is its kinetic energy along the normal, less the binding that remains and the numerical drift of the total energy, of which a hot molecule, or one with atoms that weren't kicked, is charged only its rise's share. The binding comes from the slab and the fragment calculated apart, each neutral and as it stands. Kicks are tried until one that takes it off and one that doesn't lie within 6%. That assumes that a stronger kick never does less, which can fail where the atom runs into others or can take them with it. Where that seemed likely, a weaker kick was tried too.", "limits": "This is one site and one direction, and counts only the first flight. What leaves is taken to be neutral, and the electrons stay in their lowest state that was found. Their total spin is free to change, which a real flight may be too quick for, and would then cost more. There are no vibrations, which would spread the threshold, and no spin–orbit coupling, which would lower it for a heavy open-shell atom. It isn't the ion energy at which sputtering begins, since an ion passes on only part of its energy, and that has to be turned outwards.", "check_against_measurements": "Three thresholds in r²SCAN were checked against electron-beam damage. A threshold's largest part is the energy to free an atom, which was checked by 24 elements' cohesive energies, without zero-point or spin–orbit terms. In r²SCAN those are a mean of 0.36 eV (6%) off, and the differences between elements 0.51 eV (25%), of which 94% have the right sign. The three thresholds meet the marks that were set beforehand, but those differences miss theirs, of 20%, so a comparison between elemental solids is rough. Its bonds to other elements weren't checked.", "slab": "Cl₁₂H₁₆Si₅₆, over 118 Å². The slab was cut from the bulk crystal, with 7 atomic layers and an H-capped back. The lowest 2 layers and their H are held. Of the surface before its modification: The p(2×2) buckling stands in for the real face's closely related c(4×2). The modified layer is the lowest, in r²SCAN+rVV10 in our DFT code, of those that learned potentials proposed after 11,095 trial structures. A plasma leaves a layer that is less ordered, and often thicker. Its lattice is r²SCAN+rVV10's, from our DFT code. Its free atoms were relaxed in r²SCAN in VASP, to a largest force of 0.03 eV/Å.", "threshold_in_r²SCAN": {"eV": 3.67, "between_eV": [3.557, 3.683], "found": "where the spare energy vanishes, by interpolation", "the_Cl_leaves_just_above_it_as": "Cl₃Si"}, "the_kicked_atoms": {"about": "In r²SCAN, before the kick. Bonds are judged by distance, up to 1.25 times the covalent radii's sum, but none is counted between a compound's cations, and only one for an H on a non-metal. Bader's charges scatter by about 0.1 e between like atoms, and divide a bond between the host's own atoms unreliably.", "kicked_mass_Da": 35.5, "depth_of_the_Cl_under_the_highest_atom_Å": 0.0, "bonds_to_the_rest_Å": {"Cl–Si": [2.04]}, "Bader_charges_e": {"the_kicked_Cl": -0.72, "mean_of_the_atoms_that_hold_it": {"Si": 2.09}}, "the_slab's_gap_on_these_k_points_eV": 1.76}, "frozen_removal_energy": {"about": "The energy to take the kicked atoms far away with every atom frozen, theirs and the slab's, as single points on the r²SCAN structure. The slab and the free atoms are each neutral, and each the lowest that a few starting spins led to. The other methods start from r²SCAN's electronic states, and only rVV10 has long-range dispersion. Nothing relaxes, so it's more than a desorption energy.", "eV": {"r²SCAN": 4.32, "r²SCAN+rVV10": 4.43, "PBEsol": 4.58, "RPBE": 3.96, "HSE06": 4.3}, "the_methods": "agree that it costs energy", "spread_eV": 0.62, "spread_%_of_r²SCAN's": 14.3, "moments_in_r²SCAN_μB": {"free Cl": 1, "the slab that is left": 1.0}}, "trials_in_r²SCAN": [{"kick_eV": 3.023, "outcome": "the Cl turned back", "after_fs": 132, "steps_calculated": 39, "highest_rise_Å": 2.07, "drift_of_the_total_energy_%_of_the_kick": 1.6}, {"kick_eV": 3.557, "outcome": "Cl₃Si comes clear, but would fall back", "after_fs": 750, "steps_calculated": 196, "highest_rise_Å": 3.72, "binding_that_remains_eV": 0.08, "spare_eV": -0.14, "gained_by_changes_of_spin_state_eV": 0.02, "drift_of_the_total_energy_%_of_the_kick": 8.6}, {"kick_eV": 3.683, "outcome": "Cl₃Si leaves", "after_fs": 228, "steps_calculated": 67, "highest_rise_Å": 3.07, "kinetic_energy_along_the_normal_eV": 0.16, "binding_that_remains_eV": 0.11, "spare_eV": 0.02, "gained_by_changes_of_spin_state_eV": 0.02, "drift_of_the_total_energy_%_of_the_kick": 1.5}, {"kick_eV": 3.814, "outcome": "Cl₃Si leaves", "after_fs": 219, "steps_calculated": 66, "highest_rise_Å": 3.16, "kinetic_energy_along_the_normal_eV": 0.25, "binding_that_remains_eV": 0.1, "spare_eV": 0.13, "gained_by_changes_of_spin_state_eV": 0.02, "drift_of_the_total_energy_%_of_the_kick": 1.3}, {"kick_eV": 4.089, "outcome": "Cl₃Si leaves", "after_fs": 199, "steps_calculated": 64, "highest_rise_Å": 3.18, "kinetic_energy_along_the_normal_eV": 0.41, "binding_that_remains_eV": 0.08, "spare_eV": 0.3, "drift_of_the_total_energy_%_of_the_kick": 1.6}, {"kick_eV": 4.466, "outcome": "Cl₃Si leaves", "after_fs": 215, "steps_calculated": 68, "highest_rise_Å": 3.34, "kinetic_energy_along_the_normal_eV": 0.56, "binding_that_remains_eV": 0.06, "spare_eV": 0.45, "gained_by_changes_of_spin_state_eV": 0.02, "drift_of_the_total_energy_%_of_the_kick": 1.7}, {"kick_eV": 5.893, "outcome": "Cl₃Si leaves", "after_fs": 194, "steps_calculated": 72, "highest_rise_Å": 3.45, "kinetic_energy_along_the_normal_eV": 0.88, "binding_that_remains_eV": 0.06, "spare_eV": 0.77, "gained_by_changes_of_spin_state_eV": 0.04, "drift_of_the_total_energy_%_of_the_kick": 1.6}, {"kick_eV": 6.354, "outcome": "Cl₃Si leaves", "after_fs": 193, "steps_calculated": 77, "highest_rise_Å": 3.6, "kinetic_energy_along_the_normal_eV": 0.95, "binding_that_remains_eV": 0.04, "spare_eV": 0.86, "gained_by_changes_of_spin_state_eV": 0.02, "drift_of_the_total_energy_%_of_the_kick": 1.4}], "the_slowest_flight_that_left": {"about": "In r²SCAN, after the kick of 3.683 eV. The rise, the kinetic energy and the pull are along the normal, for the centre of mass of the kicked atoms with any ligands that hung on them, less any that have broken away. Their moment is that within the PAW spheres, which hold only part of it.", "columns": ["fs", "rise_Å", "kinetic_energy_eV", "the_cell's_potential_energy_eV", "pull_back_eV_per_Å", "moment_μB"], "rows": [[13.4, 0.58, 3.0, 0.58, 2.01, 0.0], [25.2, 1.01, 2.01, 1.16, 2.46, 0.0], [46.36, 1.56, 0.61, 1.66, 2.57, 0.0], [81.38, 2.01, 0.44, 2.46, -0.6, 0.05], [152.93, 2.52, 0.19, 2.83, -0.73, 0.05], [220.49, 3.02, 0.11, 2.66, 0.83, 0.09]], "hardest_pull_eV_per_Å": 2.64, "at_a_rise_of_Å": 1.42, "as_Cl₃Si_comes_clear": {"angle_from_the_normal_deg": 36, "kinetic_energy_of_its_sideways_motion_eV": 0.08, "kinetic_energy_of_its_rotation_and_vibration_eV": 0.54, "kinetic_energy_of_the_slab_eV": 0.23, "largest_move_of_an_atom_of_the_slab_Å": 0.25}}, "least_energy_of_a_particle_that_could_give_the_kick": {"about": "By the kinematics of one elastic head-on collision, from the r²SCAN threshold. They hold only for one direct hit from behind the atom, as by an electron that has crossed a thin foil, and aren't thresholds for a plasma's ions.", "an_ion_eV": {"He": 10.1, "Ne": 3.97, "Ar": 3.68, "Kr": 4.39, "Xe": 5.48}, "an_electron_keV": 56.2}, "tests_of_the_method": {"The frozen removal energy in r²SCAN on a Γ-centred 3×3 mesh": {"eV": 4.32, "difference_eV": 0.0, "difference_%": 0.0}}, "structure": {"about": "In Å, with atoms counted from 0.", "cell": [[10.872, 0.0, 0.0], [0.0, 10.872, 0.0], [0.0, 0.0, 27.0]], "symbols": ["Si", "Si", "Si", "Si", "Si", "Si", "Si", "Si", "Si", "Si", "Si", "Si", "Si", "Si", "Si", "Si", "H", "H", "H", "H", "H", "H", "H", "H", "H", "H", "H", "H", "H", "H", "H", "H", "Si", "Si", "Si", "Si", "Si", "Si", "Si", "Si", "Si", "Si", "Si", "Si", "Si", "Si", "Si", "Si", "Si", "Si", "Si", "Si", "Si", "Si", "Si", "Si", "Si", "Si", "Si", "Si", "Si", "Si", "Si", "Si", "Si", "Si", "Si", "Si", "Si", "Si", "Si", "Si", "Cl", "Cl", "Cl", "Cl", "Cl", "Cl", "Cl", "Cl", "Cl", "Cl", "Cl", "Cl"], "positions": [[5.436, 5.436, 2.928], [8.154, 8.154, 2.928], [5.436, 0.0, 2.928], [8.154, 2.718, 2.928], [0.0, 5.436, 2.928], [2.718, 8.154, 2.928], [0.0, 0.0, 2.928], [2.718, 2.718, 2.928], [9.513, 6.795, 4.287], [1.359, 9.513, 4.287], [9.513, 1.359, 4.287], [1.359, 4.077, 4.287], [4.077, 6.795, 4.287], [6.795, 9.513, 4.287], [4.077, 1.359, 4.287], [6.795, 4.077, 4.287], [4.622, 4.638, 2.007], [6.25, 6.233, 2.007], [7.356, 7.339, 2.007], [8.951, 8.968, 2.007], [4.644, 10.056, 2.0], [6.227, 0.815, 2.0], [7.338, 1.927, 2.0], [8.969, 3.509, 2.0], [0.791, 6.251, 2.0], [10.08, 4.62, 2.0], [3.533, 8.945, 2.0], [1.903, 7.362, 2.0], [0.814, 0.798, 2.007], [10.057, 10.074, 2.007], [1.92, 1.904, 2.007], [3.515, 3.532, 2.007], [8.153, 5.424, 5.632], [0.014, 8.15, 5.645], [8.168, -0.02, 5.605], [10.866, 2.734, 5.653], [2.704, 5.488, 5.625], [5.412, 8.162, 5.681], [2.743, 10.836, 5.669], [5.429, 2.709, 5.638], [1.417, 6.876, 7.047], [4.072, 9.495, 7.143], [1.383, 1.36, 6.961], [4.048, 4.121, 6.932], [6.773, 6.748, 6.98], [9.517, 9.51, 6.969], [6.793, 1.292, 6.949], [9.502, 4.101, 7.028], [0.039, 5.499, 8.324], [2.714, 8.173, 8.615], [0.011, 0.02, 8.296], [2.728, 2.75, 8.289], [5.417, 5.394, 8.358], [8.114, 8.137, 8.268], [5.487, 10.873, 8.459], [8.114, 2.658, 8.298], [4.048, 6.538, 9.872], [6.803, 9.389, 9.764], [4.572, 1.905, 9.546], [6.31, 3.523, 9.479], [9.656, 7.007, 9.592], [1.394, 9.827, 9.886], [9.405, 1.263, 9.639], [1.257, 4.02, 9.661], [2.917, 4.751, 11.114], [5.384, 8.033, 11.121], [1.778, 0.876, 11.414], [3.634, 2.41, 11.625], [4.243, 2.423, 13.927], [10.43, 8.787, 10.949], [8.593, 10.356, 10.944], [0.077, 2.418, 10.905], [4.057, -1.505, 11.979], [6.705, 3.575, 11.517], [8.69, 5.747, 10.893], [8.112, 0.039, 12.861], [-0.591, 3.195, 12.689], [10.6, 8.003, 12.84], [5.015, 0.652, 14.557], [5.521, 3.908, 14.487], [2.52, 2.788, 14.953], [6.353, 7.208, 12.717], [2.33, 5.676, 12.857], [1.33, 0.081, 13.268]], "held_atoms": [0, 1, 2, 3, 4, 5, 6, 7, 8, 9, 10, 11, 12, 13, 14, 15, 16, 17, 18, 19, 20, 21, 22, 23, 24, 25, 26, 27, 28, 29, 30, 31], "kicked_atoms": [80], "direction_of_the_kick": [0, 0, 1], "moves_of_over_0.2_Å_by_the_end_of_the_trial_at_3.683_eV": {"Si 68": [-0.01, -0.06, 2.09], "Cl 73": [-0.21, 0.02, 0.13], "Cl 78": [-0.05, 0.2, 0.44], "Cl 79": [-0.5, 0.1, 0.78], "Cl 80": [2.46, -0.61, 3.07], "Cl 83": [-0.06, 0.14, 0.14]}}, "run_times": ["r²SCAN relaxation in VASP (84 atoms): 591 s on 32 vCPUs (Intel Xeon).", "single point in VASP (r²SCAN), 11 runs (80 to 84 atoms): 70 to 480 s each on 32 vCPUs (AMD EPYC, Intel Xeon).", "single points of a free atom or molecule in VASP, in several spin states (r²SCAN), 8 runs (1 to 4 atoms): 31 to 73 s each on 16 vCPUs (AMD EPYC, Intel Xeon).", "a leg of a r²SCAN trajectory in VASP, 19 runs (84 atoms): 545 to 4,774 s each on 32 vCPUs (AMD EPYC, Intel Xeon).", "single points in VASP (r²SCAN, r²SCAN+rVV10, PBEsol, RPBE), 2 runs (83 to 84 atoms): 173 to 285 s each on 32 vCPUs (AMD EPYC).", "single points of a free atom or molecule in VASP, in several spin states (r²SCAN, r²SCAN+rVV10, PBEsol, RPBE) (1 atoms): 41 s on 16 vCPUs (AMD EPYC).", "r²SCAN single point in VASP, with Bader's charges by critic2 (84 atoms): 165 s on 32 vCPUs (AMD EPYC).", "single points in VASP (r²SCAN, HSE06), 2 runs (83 to 84 atoms): 997 to 1,449 s each on 32 vCPUs (AMD EPYC).", "single points of a free atom or molecule in VASP, in several spin states (r²SCAN, HSE06) (1 atoms): 42 s on 16 vCPUs (Intel Xeon)."]}